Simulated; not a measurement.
{"title": "Li dissolved in CuAl₂", "series": ["Guests in CuAl₂, on the Al site", "Guests in CuAl₂, on the Cu site", "Li in intermetallic compounds, on a host atom's site"], "method": "Plane-wave PAW DFT in our DFT code, in a neutral periodic cell of the ideal crystal, of fixed size, at 0 K, with no zero-point energy or spin–orbit coupling. The learned potential PET-MAD-S 1.6 proposed starting structures, and gives none of the values. r²SCAN relaxed them with quicker settings: a 2×2×2 k-mesh, a smearing of 0.2 eV, coarser grids, larger cores for a host's late metals, and plane waves that fade out around 390 eV. r²SCAN's energies are single points at those structures, on a 6×6×5 mesh (interpolated from a coarser one) with that cutoff at 450 eV and a search for lower electronic and magnetic states, and are extrapolated from a smearing of 0.1 eV to none. PBEsol, RPBE and optB86b-vdW gave single points on the coarse mesh, with spin only where r²SCAN has moments and with those structures stretched to each one's own lattice, and take r²SCAN's correction for the mesh.", "definitions": "A solution energy is that of putting one guest atom in the crystal, and is positive where that costs energy. The guest comes from body-centred cubic Li. A removed host atom goes to a reservoir at either of two limits. Each is where the host meets that pure element (face-centred cubic Cu; face-centred cubic Al) or, if that comes first, where the other element's vacancies cost nothing. Each method has its own limits, which are named as in r²SCAN. These are outer bounds, which ignore antisites, the host's other compounds and any that the guest would form. A relaxation volume is by how much the defect would swell the crystal at a fixed shape (which the bulk modulus also assumes), from the cell's pressure. The strain energy is roughly what that swelling would take off the solution energy, and hasn't been taken off. A route's highest saddle includes the making of any vacancy, and so is its activation energy in equilibrium, along its easiest direction. Routes and sites that aren't listed aren't compared, and may be lower.", "known_errors": "These solution energies haven't been checked against measurements. In compounds, activation energies were on average 51% off the measured ones, and 9 of 10 were too high. That misses our mark for the values. In tests, a final mesh 1.6 times as dense moved 9 solution energies by 0.03 eV on average (0.9% of their size, and 0.06 eV at most). Cells of twice the size moved 15 solution energies by 0.05 eV on average (1.4% of their size, and 0.19 eV at most). VASP in our DFT code's place moved 9 solution energies by 0.01 eV on average (0.3% of their size, and 0.03 eV at most).", "doubts": ["Some of these results are doubtful; see the notes after them."], "host": {"name": "CuAl₂", "structure": "the θ phase", "space_group": "I4/mcm (140)", "r²SCAN lattice constants, Å": [6.001, 6.001, 4.801], "r²SCAN bulk modulus, GPa": 114, "supercell": "96 sites, at least 12 Å from their images", "formation energy, eV per atom": {"r²SCAN": -0.16, "PBEsol": -0.17, "RPBE": -0.15, "optB86b-vdW": -0.16}, "r²SCAN mean Bader charges, e": {"Cu": -2.1, "Al": 1.06}, "r²SCAN chemical potentials, in eV from the pure elements'": {"Cu-rich": {"Cu": 0.0, "Al": -0.24}, "Al-rich": {"Cu": -0.48, "Al": 0.0}}}, "sites": {"on the Cu site": {"solution energy, eV": {"against pure Cu": {"r²SCAN": 0.7, "PBEsol": 0.65, "RPBE": 0.58, "optB86b-vdW": 0.56}, "Cu-rich": {"r²SCAN": 0.7, "PBEsol": 0.65, "RPBE": 0.58, "optB86b-vdW": 0.56}, "Al-rich": {"r²SCAN": 0.22, "PBEsol": 0.13, "RPBE": 0.13, "optB86b-vdW": 0.08}}, "agreement": "r²SCAN, PBEsol, RPBE and optB86b-vdW put its value against pure Cu from 0.56 to 0.70 eV, a spread of 20% of r²SCAN's value.", "in r²SCAN": {"guest's nearest atoms' distances, Å": {"Cu": [2.36, 2.36], "Al": [2.59, 2.59, 2.59, 2.59, 2.59, 2.59, 2.59, 2.59]}, "guest's Bader charge, e": 0.8, "guest's Bader volume, Å³": 2.8, "guest's moment, μB": 0.0, "relaxation volume, Å³": 1.7, "those distances in the perfect crystal, Å": {"Cu": [2.4, 2.4], "Al": [2.56, 2.56, 2.56, 2.56, 2.56, 2.56, 2.56, 2.56]}, "guest's distance from the site, Å": 0.0, "largest move of a host atom, Å": 0.04, "strain energy of the fixed cell, eV": 0.0, "atoms around the guest (x y z from it, Å)": "Cu 0.00 0.00 2.36; Cu 0.00 0.00 -2.36; Al -0.97 -2.07 -1.22; Al 0.97 -2.07 1.22; Al 2.07 -0.96 -1.22; Al -2.07 -0.97 1.22; Al -2.07 0.97 -1.22; Al -0.96 2.08 1.22; Al 0.97 2.07 -1.22; Al 2.07 0.97 1.22"}}, "on the Al site": {"solution energy, eV": {"against pure Al": {"r²SCAN": 0.04, "PBEsol": 0.14, "RPBE": 0.08, "optB86b-vdW": 0.09}, "Cu-rich": {"r²SCAN": -0.2, "PBEsol": -0.12, "RPBE": -0.15, "optB86b-vdW": -0.15}, "Al-rich": {"r²SCAN": 0.04, "PBEsol": 0.14, "RPBE": 0.08, "optB86b-vdW": 0.09}}, "agreement": "r²SCAN, PBEsol, RPBE and optB86b-vdW put its value against pure Al from 0.04 to 0.14 eV.", "in r²SCAN": {"guest's nearest atoms' distances, Å": {"Cu": [2.61, 2.61, 2.61, 2.61], "Al": [2.83, 2.84, 2.84, 3.03, 3.03, 3.03, 3.03, 3.17, 3.18, 3.2, 3.2]}, "guest's Bader charge, e": 0.85, "guest's Bader volume, Å³": 3.4, "guest's moment, μB": 0.0, "relaxation volume, Å³": 0.3, "those distances in the perfect crystal, Å": {"Cu": [2.56, 2.56, 2.56, 2.56], "Al": [2.7, 2.85, 2.85, 3.07, 3.07, 3.07, 3.07, 3.19, 3.19, 3.19, 3.19]}, "guest's distance from the site, Å": 0.04, "largest move of a host atom, Å": 0.18, "strain energy of the fixed cell, eV": 0.0, "atoms around the guest (x y z from it, Å)": "Cu -0.95 -2.11 1.20; Cu -0.95 -2.11 -1.20; Cu 2.11 0.95 -1.20; Cu 2.11 0.95 1.20; Al -2.00 2.00 0.00; Al 1.10 -1.10 -2.37; Al 1.10 -1.10 2.37; Al -1.86 -0.04 -2.39; Al 0.04 1.86 -2.39; Al -1.86 -0.04 2.39; Al 0.04 1.86 2.39; Al -2.96 -1.14 0.00; Al 1.14 2.96 0.00; Al 1.10 -3.01 0.00; Al 3.01 -1.10 0.00"}}}, "compared": {"Cu-rich": {"lowest of these sites": {"r²SCAN": "Al site", "PBEsol": "Al site", "RPBE": "Al site", "optB86b-vdW": "Al site"}, "each route's highest saddle over the guest on its lowest site, eV": {"by Al vacancies": {"r²SCAN": 1.55, "PBEsol": 1.7, "RPBE": 1.52, "optB86b-vdW": 1.58}}}, "Al-rich": {"lowest of these sites": {"r²SCAN": "Al site", "PBEsol": "Cu site", "RPBE": "Al site", "optB86b-vdW": "Cu site"}, "each route's highest saddle over the guest on its lowest site, eV": {"by Al vacancies": {"r²SCAN": 1.79, "PBEsol": 1.98, "RPBE": 1.75, "optB86b-vdW": 1.83}}}}, "notes_on_the_results": {"doubts": ["The route by Al vacancies has doubts, which its own record lists."]}, "run_times": ["r²SCAN relaxation of the perfect supercell, in our DFT code (96 atoms): 31 s on 16 vCPUs (AMD EPYC).", "r²SCAN single points at the full cutoff, on the fine mesh with a search for lower electronic states, and on the coarse mesh, in our DFT code, 3 runs (96 atoms): 420 to 479 s each on 16 vCPUs (AMD EPYC).", "single points in PBEsol, RPBE, optB86b-vdW, in our DFT code, 3 runs (96 atoms): 53 to 118 s each on 8 vCPUs (AMD EPYC).", "relaxations of a reference crystal or molecule in each functional, in our DFT code, 8 runs (1 to 6 atoms): 5 to 119 s each on 8 vCPUs (AMD EPYC, Intel Xeon).", "a search for single sites' forms with the learned potential PET-MAD-S 1.6, which only proposes structures, 2 runs (96 atoms): 74 to 76 s each on 4 vCPUs (AMD EPYC).", "r²SCAN relaxations of one site, in our DFT code, 2 runs (96 atoms): 42 to 43 s each on 8 vCPUs (AMD EPYC)."]}